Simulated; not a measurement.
{"formula": "Rb2Sn2SeS2", "space_group": "C2/m", "property": "Bader charges", "method": {"name": "r²SCAN+rVV10, with Bader's analysis of the density", "program": "our DFT code", "known_error": "In our tests on over 100 crystals, our DFT code's and VASP's mean charges of an element differed by 0.01 e in the median, and by about 0.3 e at most, in perchlorates, where our DFT code's match a calculation with all the electrons."}, "notes": ["A Bader charge is not an oxidation state: in a salt it's usually smaller, and in an alloy it also counts how the atoms share the space.", "Our own script averages the atoms' charges, and gives any maximum of the density on a bond between two like atoms of a non-metal or metalloid to those atoms.", "The values leave out spin–orbit coupling."], "caution": "The crystal's structure or ground state is in some doubt; see the notes after the results.", "structure": {"cell": {"a": 13.195, "b": 3.974, "c": 9.621, "beta": 121.62}, "sites": [["Rb", "4i", 0.4413, 0, 0.6679], ["Sn", "4i", 0.2351, 0, 0.127], ["Se", "2a", 0, 0, 0], ["S", "4i", 0.189, 0, 0.6648]], "relaxed_in": "r²SCAN+rVV10", "starting_structure": "a calculated one from the Alexandria database"}, "values": {"mean_charges_e": {"Rb": 0.8, "Sn": 0.85, "Se": -1.05, "S": -1.12}, "mean_basin_volumes_Å3": {"Rb": 27.9, "Sn": 25.6, "Se": 37.2, "S": 35.3}}, "ground_state": {"method": "r²SCAN+rVV10", "program": "our DFT code", "energy_above_hull_meV_per_atom": 52, "magnetic_order": "none"}, "notes_on_the_results": {"notes": ["The remaining notes are on the crystal's structure and ground state.", "At its size, the gap in r²SCAN+rVV10 is typically 20 to 40% too narrow, by our tests, and can be under half the real one."]}, "run_times": {"this_property": ["Our DFT code, r²SCAN+rVV10 single point with Bader charges (7 atoms, 200 k-points): 34 s on 4 vCPUs (Intel Xeon)."]}}